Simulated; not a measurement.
{"formula": "Rh6CuIn5", "space_group": "Cmmm", "property": "relaxed structure and formation energy", "method": {"name": "r²SCAN", "program": "dft", "known_error": "On alloys and other crystals with few anions or none in our tests, it missed measured formation enthalpies by 0.05 eV per atom and volumes by 1.5% on average. Its competing phases and elements may have used any of our builds. Put on one zero, their energies agreed within 0.13 meV per atom in nine of ten, but about one magnetic run in fifty ended in another state."}, "notes": ["A learned potential took the relaxation's first steps, and DFT finished it. No distortion of lower symmetry was looked for, except any that an order of spins or orbitals brings, so the crystal may be unstable against one.", "The hull is built from a list of measured and predicted phases of these elements, in the same method. Most of those were relaxed by a learned potential and then loosely by DFT, which in a few left the potential's cell as it was.", "In our tests the cohesive energies of 22 transition metals missed by 0.4 eV per atom on average, and a compound carries its elements' errors in proportion.", "The states at the Fermi level are averaged over about 0.1 eV.", "A label such as Rh1 counts that element's sites, in the structure's order.", "The formation energy is relative to fcc Rh, fcc Cu and tetragonal In.", "Our list of phases has no other structure of this formula, so none was compared."], "values": {"formation_energy_eV_per_atom": -0.448, "energy_above_hull_meV_per_atom": 0, "cohesive_energy_eV_per_atom": 4.49, "band_gap_eV": 0.0, "states_at_fermi_level_per_eV_per_atom": 0.21, "unenhanced_sommerfeld_coefficient_mJ_per_K2_per_mol_of_atoms": 0.49, "density_g_per_cm3": 10.98, "volume_Å3_per_atom": 15.82, "magnetic_order": "none", "dimensions_of_bonding": 3, "is_polar": false, "nearest_neighbours_Å": {"Rh–In": 2.68, "Rh–Cu": 2.71}, "neighbours": {"Rh1": "6 In (2 at 2.68, 2 at 2.74 and 2 at 2.75 Å), 2 Cu at 2.73 Å and 6 Rh (5 at 3.15 and 1 at 3.18 Å)", "Rh2": "1 Cu at 2.71 Å, 7 In at 2.72 to 2.79 Å and 6 Rh at 3.11 to 3.21 Å", "Cu": "8 Rh (4 at 2.71 and 4 at 2.73 Å) and 6 In (4 at 3.12 and 2 at 3.16 Å)", "In1": "8 Rh at 2.74 Å, 2 Cu at 3.16 Å and 4 In at 3.17 Å", "In2": "8 Rh (2 at 2.68, 4 at 2.72 and 2 at 2.79 Å), 2 Cu at 3.12 Å and 4 In (2 at 3.16 and 2 at 3.26 Å)", "In3": "8 Rh (6 at 2.75 and 2 at 2.76 Å) and 6 In (2 at 3.15, 2 at 3.16 and 2 at 3.17 Å)"}, "lowest_mixture_of_other_formulas": [{"formula": "Rh4CuIn3", "space_group": "P4/mmm", "share_of_atoms": 0.667, "formation_energy_eV_per_atom": -0.391, "structure_is_from": "Alexandria"}, {"formula": "RhIn", "space_group": "Pm-3m", "share_of_atoms": 0.333, "formation_energy_eV_per_atom": -0.515, "structure_is_from": "the Materials Project"}], "energy_above_that_mixture_meV_per_atom": -15}, "structure": {"cell": {"a": 4.473, "b": 13.418, "c": 6.326}, "sites": [["Rh", "4k", 0, 0, 0.2487], ["Rh", "8n", 0, 0.3343, 0.2459], ["Cu", "2b", 0.5, 0, 0], ["In", "2c", 0.5, 0, 0.5], ["In", "4i", 0, 0.1619, 0], ["In", "4j", 0, 0.1674, 0.5]], "relaxed_in": "r²SCAN", "before_relaxation": {"source": "a calculated one from the Alexandria database", "space_group": "Cmmm", "cell": {"a": 4.528, "b": 13.586, "c": 6.402}, "sites": [["Rh", "4k", 0, 0, 0.2491], ["Rh", "8n", 0, 0.334, 0.246], ["Cu", "2b", 0.5, 0, 0], ["In", "2c", 0.5, 0, 0.5], ["In", "4i", 0, 0.1616, 0], ["In", "4j", 0, 0.1673, 0.5]]}}, "notes_on_the_results": {"notes": ["The relaxed crystal is itself among the listed phases, one from Alexandria.", "No lower state came from starting with parallel spins."]}, "run_times": {"relaxation_and_ground_state": ["The learned potential PET-MAD, first guess at the structure, which DFT may not use (12 atoms): 12 s on 4 vCPUs (Intel Xeon).", "r²SCAN single point, 5 runs (12 atoms): from 9 s (162 k-points, light settings) to 65 s (480 k-points) on 4 vCPUs, summing to 2.6 min.", "r²SCAN relaxation (12 atoms, 192 k-points, 4 steps): 21 s on 4 vCPUs (AMD EPYC 9R14).", "r²SCAN single point with band energies (12 atoms, 216 k-points, bands at 214 k-points): 41 s on 4 vCPUs (Intel Xeon 6975P-C).", "Together these used 15 vCPU-minutes."]}}